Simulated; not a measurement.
{"formula": "Fe2Rh3Si", "space_group": "Cmmm", "property": "electric field gradients and quadrupole couplings", "method": {"name": "r²SCAN", "program": "dft", "known_error": "In our tests on 74 crystals, none a known magnet or with a U, 83 quadrupole couplings lay typically 10% from the measured ones, but small ones can be far off, and in four salts with nearly degenerate d orbitals Fe's Mössbauer splittings were mostly 1.6 to 3 times too large."}, "notes": ["The gradients are for atoms at rest. Vzz is the tensor's principal value of largest size. A site's number counts its element's sites in the structure's order.", "The gradients are those of the magnetic state, whose order, uneven filling of the orbitals or slight distortion can give a site a gradient or an asymmetry that the structure's symmetry forbids. Where it makes a site's atoms differ, the largest is given.", "The remaining notes are on the crystal's structure and ground state.", "r²SCAN puts the magnetic metals Cr, Fe and Co too low in energy beside many of their compounds, so one that has been made can seem unstable, most of all where that element is among its competing phases.", "r²SCAN can give a metal moments that are too large, or that the real one lacks, and can choose the wrong order."], "caution": "Some of these results are doubtful; see the notes after them.", "values": {"sites": {"Fe1": {"Vzz_1e21_V_per_m2": 2.7, "asymmetry": 0.17, "Vzz_axis": "along b"}, "Fe2": {"Vzz_1e21_V_per_m2": -1.45, "asymmetry": 0.02, "Vzz_axis": "along c"}, "Fe3": {"Vzz_1e21_V_per_m2": -1.31, "asymmetry": 0.43, "Vzz_axis": "along b"}, "Rh1": {"Vzz_1e21_V_per_m2": -2.43, "asymmetry": 0.27}, "Rh2": {"Vzz_1e21_V_per_m2": -1.86, "asymmetry": 0.45}, "Si": {"Vzz_1e21_V_per_m2": -0.89, "asymmetry": 0.63}}}, "structure": {"cell": {"a": 4.037, "b": 12.145, "c": 6.406}, "sites": [["Fe", "2a", 0, 0, 0], ["Fe", "2d", 0, 0, 0.5], ["Fe", "4i", 0, 0.3329, 0], ["Rh", "4l", 0, 0.5, 0.2635], ["Rh", "8n", 0, 0.1698, 0.2728], ["Si", "4j", 0, 0.3381, 0.5]], "relaxed_in": "r²SCAN", "starting_structure": "a calculated one from the Alexandria database"}, "ground_state": {"method": "r²SCAN", "program": "dft", "energy_above_hull_meV_per_atom": 35, "magnetic_order": "ferromagnetic"}, "notes_on_the_results": {"notes": ["By Löwdin's projections, Fe1's d orbitals hold 6.41 electrons, and dxy + dx²−y² − (dxz + dyz)/2 − dz² is +0.08, with z along the axis of Vzz; Fe2's d orbitals hold 6.46 electrons, and dxy + dx²−y² − (dxz + dyz)/2 − dz² is −0.01, with z along the axis of Vzz; Fe3's d orbitals hold 6.45 electrons, and dxy + dx²−y² − (dxz + dyz)/2 − dz² is −0.02, with z along the axis of Vzz. These counts move charge from anions to cations, so they compare only between sites with like neighbours, and to about 0.03 electron. A positive imbalance makes Vzz more positive, but uneven p orbitals, which aren't counted, often outweigh it.", "At Rh1, Rh2 and Si, a coarser mesh of k-points may change the gradient by up to a quarter, or by 0.04 × 10²¹ V/m² where it is small."]}, "run_times": {"this_property": ["r²SCAN single point with electric field gradients, 2 runs (12 atoms, spin-polarised): 46 s (540 k-points) and 1.7 min (1,280 k-points) on 16 vCPUs (Intel Xeon).", "r²SCAN single point (12 atoms, 540 k-points, spin-polarised): 53 s on 16 vCPUs (Intel Xeon).", "Together these used 54 vCPU-minutes."]}}